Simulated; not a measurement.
{"material": "amorphous SiO₂/largely crystalline HfO₂ with an oxide layer of Hg", "family": "dipole layers between amorphous silica and largely crystalline hafnia", "design": {"dopant": "Hg", "codopant": null, "share": 50}, "added_cations_1e14_per_cm2": {"Hg": 7.26}, "method": "Learned potentials made this structure. NEP89 quenched the two films, and PET-MAD relaxed them, and then, with every mass set to 25 u, melted the middle of the stack at 5000 K, held it at 3200 K for 4.5 ps, cooled it to 1400 K in 9 ps and then to 100 K, and relaxed it. r²SCAN at 500 eV (PAW, Γ point, dipole correction) then relaxed it for up to 12 steps, towards 0.12 eV/Å. Atoms tagged 0 stayed where the potentials put them, and those tagged 2 moved as one body. The undoped stacks' and crystalline oxides' values were calculated beforehand in the DFT code, with the same PAW files. A threshold shift is the vacuum step of a blank, which is the same stack with a layer of HfO₂, less this stack's.", "check_against_measurements": "This method missed its check: for six elements, differences between mean shifts were 0.32 V off, where 0.25 was allowed and predicting no change gives 0.44. That supports a large change's direction, and not its size. The other quantities are unchecked. No measured shift was compared for Hg.", "limits": "There is no silicon channel, gate metal or fixed charge, and the layer was put at the interface by hand. The potentials have no explicit long-range electrostatics. PET-MAD's energies favour large dipoles more than r²SCAN's do, so it probably exaggerates differences between layers. The slab's free faces can set its gap. The melt's height is fixed by an assumed volume for each oxide, which the added thickness mostly repeats.", "note": "This is one small glass. Its step scatters from glass to glass by 0.6 to 1.2 V, depending on the layer, so only the mean of many is a prediction. A state's shares are as the DFT code divides it among the atoms, and another division would give other shares.", "zero_of_the_shifts": "The blank only adds HfO₂ to HfO₂, which should shift nothing, yet its vacuum step lies 0.26 ± 0.05 V from that of the stack with no layer, for an unknown cause. So the zero of these shifts is unsure by about that much, and those from the blank were mostly more negative than the measured ones.", "r2SCAN": {"vacuum_step_hafnia_less_silica_eV": -0.598, "slab_gap_eV": 2.522, "highest_filled_state_shares": {"O": 0.95, "Si": 0.0, "Hf": 0.04, "Hg": 0.01}, "lowest_empty_state_shares": {"O": 0.53, "Si": 0.01, "Hf": 0.04, "Hg": 0.42}, "threshold_shift_V": -0.547, "largest_force_left_eV_per_angstrom": 0.112, "dopants": {"Hg": {"effective_coordination_number": 2.28, "oxygen_bond_angstrom": 2.044, "share_of_its_oxygens_on_Si": 0.19, "share_of_its_oxygens_on_Hf": 0.75}}, "Si_O_Si_bridges": 46, "oxygens_on_one_Si": 4, "O_O_bonds": 0}, "structure_from_the_learned_potentials": {"cell_angstrom": [10.5, 10.5, 29.0], "elements": "O O O O O O O O O Si O O Si Si O Si Si Si O O O O O O O Si O O O O O Si O O O O O O O O O O Si Si Si O Si O O O Si O O O Si Si O O Si Si Si O Si O Si Si O O Si O Si Si O Hf O O Hf Hf Hf O O Hf Hf O O O O Hf O O O O Hf Hf Hf Hf Hf O O O O Hf Hf O O O Hf O Hf O O O Hf Hf O O Hf O O Hf O Hf O O O Hf Hf O O O O O O Hf O O O O O O O O O O Hg Hg Hg O Hg O O Hg O O O O Hg Hg Hg O", "tags": "0110111011010100010100100010011100100001110011011111110100010000010011112111221212211112112211111122211222221222112122222212122111112212221211111111111111111111", "positions_angstrom": [[2.528, 2.356, 7.739], [2.86, 8.195, 10.928], [9.149, 0.615, 10.423], [9.384, 2.866, 5.466], [0.236, 2.128, 12.861], [0.45, 4.42, 11.648], [6.764, 3.732, 16.083], [5.701, 1.542, 8.125], [4.355, 2.205, 10.234], [1.64, 7.968, 9.879], [9.777, 0.232, 5.736], [2.562, 2.797, 12.049], [1.121, 2.605, 8.513], [9.358, 1.552, 13.588], [4.651, 5.591, 5.197], [5.046, 5.304, 8.351], [5.757, 1.38, 6.512], [9.759, 9.759, 9.769], [10.267, 6.33, 7.552], [8.209, 2.014, 12.533], [6.161, 8.542, 7.854], [0.676, 4.146, 8.357], [4.989, 8.801, 12.464], [8.3, 8.687, 6.185], [2.06, 7.514, 8.337], [2.782, 2.344, 6.121], [3.43, 0.26, 11.569], [6.246, 7.569, 5.411], [6.214, 5.723, 7.319], [9.099, 8.589, 10.64], [0.855, 9.408, 9.891], [10.174, 5.693, 11.038], [2.756, 3.814, 5.433], [6.211, 10.37, 6.037], [7.036, 2.155, 10.244], [10.495, 1.789, 7.672], [9.468, 9.701, 8.191], [2.093, 6.323, 6.028], [4.251, 1.66, 5.899], [4.944, 9.23, 9.918], [1.004, 2.271, 10.112], [6.91, 7.417, 10.323], [6.706, 8.83, 6.357], [8.045, 3.649, 6.053], [4.02, 9.289, 11.244], [2.908, 1.469, 15.124], [3.29, 5.213, 6.015], [7.495, 8.179, 12.815], [9.475, 10.429, 13.546], [4.775, 6.651, 9.208], [3.824, 1.828, 11.689], [5.656, 4.078, 9.172], [6.85, 10.45, 11.704], [9.027, 6.382, 11.957], [1.117, 7.121, 7.066], [7.82, 1.158, 11.223], [1.428, 1.684, 5.472], [7.371, 4.934, 5.225], [9.78, 4.975, 8.318], [0.991, 2.89, 11.644], [6.162, 5.963, 5.714], [6.855, 2.518, 6.076], [9.676, 9.382, 6.62], [8.59, 4.231, 7.493], [10.389, 1.69, 6.04], [5.747, 7.959, 9.306], [3.717, 4.89, 7.546], [0.492, 8.458, 6.375], [6.454, 9.419, 12.906], [9.249, 5.224, 9.792], [5.704, 2.489, 9.42], [8.095, 7.62, 11.419], [3.577, 9.08, 23.803], [2.053, 5.449, 16.14], [6.305, 0.769, 17.266], [5.163, 5.972, 18.243], [1.828, 2.679, 23.373], [1.829, 7.928, 23.371], [10.394, 4.222, 18.421], [7.08, 6.639, 23.74], [3.473, 3.952, 16.676], [3.578, 5.264, 22.272], [5.329, 7.927, 23.372], [2.698, 9.233, 13.681], [8.653, 2.934, 18.253], [1.544, 0.595, 17.735], [3.562, 7.77, 19.694], [0.082, 0.014, 22.272], [1.636, 5.425, 18.142], [0.205, 2.62, 19.655], [0.076, 3.83, 23.796], [5.327, 9.394, 21.983], [1.771, 1.222, 19.704], [5.398, 0.791, 19.339], [7.282, 9.363, 17.521], [7.746, 2.151, 16.666], [5.547, 7.317, 19.663], [3.567, 0.331, 20.116], [0.079, 6.64, 23.739], [3.58, 1.39, 23.745], [1.829, 4.144, 21.981], [4.208, 4.186, 18.625], [2.212, 2.262, 16.749], [8.831, 9.398, 21.979], [1.831, 1.417, 21.791], [8.832, 6.669, 21.785], [8.828, 2.677, 23.366], [0.079, 9.082, 23.797], [9.015, 1.358, 19.614], [7.076, 3.828, 23.792], [5.325, 1.415, 21.785], [7.08, 1.388, 23.736], [8.88, 6.704, 19.644], [1.924, 6.736, 19.695], [5.328, 6.666, 21.788], [7.181, 0.452, 20.134], [5.327, 2.678, 23.366], [8.828, 4.147, 21.978], [8.834, 1.418, 21.783], [0.078, 5.263, 22.271], [1.831, 6.666, 21.788], [7.079, 0.012, 22.27], [8.736, 0.366, 17.878], [3.579, 3.831, 23.799], [0.623, 5.84, 14.817], [7.078, 5.264, 22.271], [3.579, 0.013, 22.277], [0.054, 0.126, 20.14], [7.605, 8.152, 19.109], [2.758, 2.65, 18.707], [3.404, 5.149, 20.177], [5.465, 2.745, 18.993], [1.831, 9.392, 21.979], [8.83, 7.93, 23.368], [0.764, 3.594, 16.607], [3.578, 6.639, 23.743], [0.079, 1.389, 23.743], [5.326, 4.145, 21.977], [0.224, 7.8, 19.291], [7.079, 9.08, 23.796], [8.972, 8.668, 16.504], [9.074, 5.65, 17.955], [5.484, 9.258, 18.653], [7.082, 5.838, 20.194], [6.821, 5.73, 16.35], [0.275, 9.343, 17.731], [4.384, 3.799, 13.872], [6.432, 7.808, 16.365], [4.375, 7.845, 16.578], [4.921, 2.131, 12.86], [0.033, 5.371, 20.171], [0.828, 9.785, 13.66], [0.784, 6.764, 10.548], [8.983, 2.007, 15.09], [3.57, 5.491, 14.614], [2.412, 7.413, 16.562], [9.86, 7.175, 15.547], [3.048, 7.275, 13.773], [4.564, 0.394, 14.81], [6.355, 10.036, 14.391]]}, "structure_after_r2SCAN": {"cell_angstrom": [10.5, 10.5, 29.0], "elements": "O O O O O O O O O Si O O Si Si O Si Si Si O O O O O O O Si O O O O O Si O O O O O O O O O O Si Si Si O Si O O O Si O O O Si Si O O Si Si Si O Si O Si Si O O Si O Si Si O Hf O O Hf Hf Hf O O Hf Hf O O O O Hf O O O O Hf Hf Hf Hf Hf O O O O Hf Hf O O O Hf O Hf O O O Hf Hf O O Hf O O Hf O Hf O O O Hf Hf O O O O O O Hf O O O O O O O O O O Hg Hg Hg O Hg O O Hg O O O O Hg Hg Hg O", "tags": "0110111011010100010100100010011100100001110011011111110100010000010011112111221212211112112211111122211222221222112122222212122111112212221211111111111111111111", "positions_angstrom": [[2.528, 2.356, 7.739], [2.893, 8.166, 10.903], [9.177, 0.607, 10.405], [9.384, 2.866, 5.466], [0.297, 2.062, 12.825], [0.49, 4.39, 11.65], [6.973, 3.565, 16.127], [5.701, 1.542, 8.125], [4.37, 2.182, 10.231], [1.659, 7.95, 9.883], [9.777, 0.232, 5.736], [2.611, 2.782, 12.052], [1.121, 2.605, 8.513], [9.424, 1.472, 13.537], [4.651, 5.591, 5.197], [5.046, 5.304, 8.351], [5.757, 1.38, 6.512], [9.778, 9.743, 9.766], [10.267, 6.33, 7.552], [8.26, 2.003, 12.524], [6.161, 8.542, 7.854], [0.676, 4.146, 8.357], [5.031, 8.815, 12.481], [8.3, 8.687, 6.185], [2.06, 7.514, 8.337], [2.782, 2.344, 6.121], [3.425, 0.235, 11.552], [6.246, 7.569, 5.411], [6.214, 5.723, 7.319], [9.117, 8.558, 10.614], [0.87, 9.388, 9.897], [10.211, 5.659, 11.04], [2.756, 3.814, 5.433], [6.211, 10.37, 6.037], [7.054, 2.144, 10.242], [10.495, 1.789, 7.672], [9.468, 9.701, 8.191], [2.093, 6.323, 6.028], [4.251, 1.66, 5.899], [4.98, 9.212, 9.951], [1.043, 2.26, 10.105], [6.943, 7.371, 10.284], [6.706, 8.83, 6.357], [8.045, 3.649, 6.053], [4.033, 9.263, 11.272], [3.011, 1.292, 15.033], [3.29, 5.213, 6.015], [7.516, 8.12, 12.775], [9.491, 10.355, 13.374], [4.775, 6.646, 9.211], [3.852, 1.79, 11.686], [5.655, 4.074, 9.172], [6.909, 10.423, 11.688], [9.067, 6.354, 11.952], [1.117, 7.121, 7.066], [7.855, 1.148, 11.215], [1.428, 1.684, 5.472], [7.371, 4.934, 5.225], [9.78, 4.975, 8.318], [1.044, 2.863, 11.64], [6.162, 5.963, 5.714], [6.855, 2.518, 6.076], [9.676, 9.382, 6.62], [8.59, 4.231, 7.493], [10.389, 1.69, 6.04], [5.76, 7.948, 9.308], [3.717, 4.89, 7.546], [0.492, 8.458, 6.375], [6.521, 9.387, 12.886], [9.269, 5.197, 9.801], [5.715, 2.482, 9.425], [8.125, 7.574, 11.388], [3.868, 8.868, 23.761], [2.29, 5.27, 16.122], [6.548, 0.572, 17.225], [5.415, 5.781, 18.168], [2.118, 2.467, 23.331], [2.119, 7.716, 23.329], [10.643, 4.024, 18.402], [7.37, 6.427, 23.698], [3.706, 3.752, 16.577], [3.868, 5.052, 22.231], [5.619, 7.715, 23.33], [2.692, 9.078, 13.525], [8.898, 2.753, 18.267], [1.792, 0.42, 17.689], [3.84, 7.556, 19.656], [0.372, -0.198, 22.23], [1.916, 5.219, 18.117], [0.488, 2.418, 19.621], [0.366, 3.618, 23.755], [5.617, 9.182, 21.942], [2.056, 1.037, 19.662], [5.671, 0.583, 19.317], [7.549, 9.176, 17.47], [7.951, 1.988, 16.69], [5.817, 7.1, 19.62], [3.842, 0.136, 20.076], [0.369, 6.428, 23.697], [3.87, 1.178, 23.704], [2.119, 3.932, 21.939], [4.477, 3.978, 18.549], [2.414, 2.091, 16.697], [9.121, 9.186, 21.938], [2.121, 1.205, 21.749], [9.122, 6.457, 21.743], [9.118, 2.465, 23.324], [0.37, 8.87, 23.755], [9.297, 1.157, 19.583], [7.366, 3.616, 23.75], [5.615, 1.203, 21.743], [7.37, 1.176, 23.694], [9.149, 6.512, 19.605], [2.207, 6.526, 19.663], [5.618, 6.454, 21.746], [7.463, 0.243, 20.088], [5.617, 2.466, 23.324], [9.118, 3.935, 21.936], [9.124, 1.206, 21.742], [0.368, 5.051, 22.229], [2.121, 6.454, 21.746], [7.369, -0.2, 22.228], [9.01, 0.19, 17.832], [3.869, 3.619, 23.757], [0.868, 5.659, 14.786], [7.368, 5.052, 22.229], [3.869, -0.199, 22.235], [0.344, -0.075, 20.091], [7.884, 7.947, 19.037], [3.023, 2.464, 18.637], [3.71, 4.932, 20.124], [5.727, 2.543, 18.933], [2.122, 9.18, 21.937], [9.12, 7.718, 23.326], [0.978, 3.424, 16.569], [3.868, 6.427, 23.701], [0.369, 1.177, 23.701], [5.616, 3.933, 21.935], [0.501, 7.59, 19.256], [7.369, 8.868, 23.754], [9.24, 8.501, 16.456], [9.351, 5.466, 17.916], [5.757, 9.06, 18.619], [7.357, 5.638, 20.14], [7.075, 5.572, 16.334], [0.564, 9.146, 17.74], [4.524, 3.721, 13.852], [6.678, 7.644, 16.302], [4.624, 7.66, 16.549], [4.986, 2.052, 12.824], [0.305, 5.166, 20.132], [0.823, 9.639, 13.515], [0.812, 6.735, 10.545], [9.129, 1.854, 15.066], [3.814, 5.439, 14.616], [2.654, 7.234, 16.516], [10.098, 6.972, 15.548], [3.118, 7.165, 13.787], [4.69, 0.291, 14.783], [6.488, 9.978, 14.381]]}, "run_times": ["melt and quench of 2 cells with the learned potential PET-MAD, 64 runs (160 atoms): 2,447 to 7,797 s each on 4 vCPUs (AMD EPYC, Intel Xeon).", "r²SCAN relaxation, 121 runs (160 atoms): 114 to 1,939 s each on 16 vCPUs (AMD EPYC, Intel Xeon).", "HSE06 single point, 3 runs (160 atoms): 553 to 1,151 s each on 16 vCPUs (AMD EPYC, Intel Xeon)."]}